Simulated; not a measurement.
{"formula": "Ni4RuPt3", "space_group": "C2/m", "property": "relaxed structure and formation energy", "method": {"name": "r²SCAN", "program": "dft", "known_error": "On magnetic metals in our tests, it missed measured formation enthalpies by 0.08 eV per atom and volumes by 2% on average. Its competing phases and elements may have used any of our builds. Put on one zero, their energies agreed within 0.13 meV per atom in nine of ten, but about one magnetic run in fifty ended in another state."}, "notes": ["A learned potential took the relaxation's first steps, and DFT finished it. No distortion of lower symmetry was looked for, except any that an order of spins or orbitals brings, so the crystal may be unstable against one.", "The values with spin–orbit coupling rest on a further run, with no atom moved and the spins started along c. All the others leave it out.", "The hull is built from a list of measured and predicted phases of these elements, in the same method. Most of those were relaxed by a learned potential and then loosely by DFT, which in a few left the potential's cell as it was.", "In our tests the cohesive energies of 22 transition metals missed by 0.4 eV per atom on average, and a compound carries its elements' errors in proportion.", "The states at the Fermi level are averaged over about 0.1 eV.", "A label such as Ni1 counts that element's sites, in the structure's order.", "The formation energy is relative to ferromagnetic fcc Ni, hcp Ru and fcc Pt.", "Our list of phases has no other structure of this formula, so none was compared.", "The magnetic orders were compared without spin–orbit coupling, which is strong on Ru, and can change which is lowest.", "r²SCAN can give a metal moments that are too large, or that the real one lacks, and can choose the wrong order."], "structure": {"cell": {"a": 8.132, "b": 3.798, "c": 7.599, "beta": 117.77}, "sites": [["Ni", "4i", 0.2503, 0, 0.8781], ["Ni", "4i", 0.2495, 0, 0.3713], ["Ru", "2a", 0, 0, 0], ["Pt", "2c", 0, 0, 0.5], ["Pt", "4i", 0.4984, 0, 0.754]], "relaxed_in": "r²SCAN", "before_relaxation": {"source": "a calculated one from the Alexandria database", "space_group": "C2/m", "cell": {"a": 8.124, "b": 3.817, "c": 7.663, "beta": 117.99}, "sites": [["Ni", "4i", 0.2496, 0, 0.8798], ["Ni", "4i", 0.251, 0, 0.3708], ["Ru", "2a", 0, 0, 0], ["Pt", "2c", 0, 0, 0.5], ["Pt", "4i", 0.4975, 0, 0.7551]]}}, "values": {"formation_energy_eV_per_atom": -0.037, "energy_above_hull_meV_per_atom": 67, "cohesive_energy_eV_per_atom": 5.28, "band_gap_eV": 0.0, "states_at_fermi_level_per_eV_per_atom": 1.19, "unenhanced_sommerfeld_coefficient_mJ_per_K2_per_mol_of_atoms": 2.79, "density_g_per_cm3": 14.73, "volume_Å3_per_atom": 12.98, "magnetic_order": "ferromagnetic", "kind_of_order_is_decided_in_this_method": true, "net_moment_μB_per_formula_unit": 6.2, "formation_energy_with_spin_orbit_eV_per_atom": -0.034, "band_gap_with_spin_orbit_eV": 0.0, "states_at_fermi_level_with_spin_orbit_per_eV_per_atom": 1.19, "dimensions_of_bonding": 3, "is_polar": false, "nearest_neighbours_Å": {"Ni–Pt": 2.58, "Ni–Ru": 2.6}, "neighbours": {"Ni1": "5 Pt at 2.58 to 2.64 Å, 3 Ru (1 at 2.60 and 2 at 2.61 Å) and 4 Ni (2 at 2.65 and 2 at 2.68 Å) [cuboctahedron]", "Ni2": "1 Ru at 2.60 Å, 7 Pt at 2.61 to 2.66 Å and 4 Ni (2 at 2.68 and 2 at 2.72 Å) [cuboctahedron]", "Ru": "8 Ni (4 at 2.60 and 4 at 2.61 Å) and 4 Pt at 2.66 Å [cuboctahedron]", "Pt1": "8 Ni (4 at 2.62, 2 at 2.63 and 2 at 2.64 Å) and 4 Pt at 2.71 Å [cuboctahedron]", "Pt2": "8 Ni at 2.58 to 2.66 Å, 2 Ru at 2.66 Å and 2 Pt at 2.71 Å [cuboctahedron]"}, "shortest_distances_of_other_pairs_Å": {"Ru–Ru": 3.8}, "lowest_mixture_of_other_formulas": [{"formula": "NiPt", "space_group": "P4/mmm", "share_of_atoms": 0.625, "formation_energy_eV_per_atom": -0.132, "structure_is_from": "the Materials Project"}, {"formula": "Ni3Pt", "space_group": "Pm-3m", "share_of_atoms": 0.25, "formation_energy_eV_per_atom": -0.09, "structure_is_from": "the Materials Project"}, {"formula": "Ru", "share_of_atoms": 0.125}], "energy_above_that_mixture_meV_per_atom": 67}, "run_times": {"relaxation_and_ground_state": ["The learned potential PET-OMat, first guess at the structure, which DFT may not use (8 atoms): 10 s on 4 vCPUs (Intel Xeon).", "r²SCAN single point, 2 runs (8 atoms): 13 s (98 k-points, spin-polarised) and 16 s (480 k-points, light settings) on 4 vCPUs (AMD EPYC).", "r²SCAN single point, 28 runs (spin-polarised): from 7 s (8 atoms, 480 k-points, light settings) to 72 s (16 atoms, 256 k-points, light settings) on 16 vCPUs (AMD EPYC), summing to 15 min.", "r²SCAN relaxation, 4 runs (spin-polarised): from 22 s (8 atoms, 400 k-points, 6 steps) to 72 s (32 atoms, 96 k-points, 7 steps) on 16 vCPUs (AMD EPYC), summing to 2.9 min.", "r²SCAN single point (16 atoms, 240 k-points, spin-polarised, light settings): 64 s on 16 vCPUs (AMD EPYC).", "r²SCAN single point with band energies, 2 runs (8 atoms, 1,014 k-points, bands at 318 k-points, spin-polarised): 34 to 38 s each on 16 vCPUs.", "r²SCAN single point with density of states (8 atoms, 192 k-points, 1,536-point k-mesh for the density of states, spin-polarised): 21 s on 16 vCPUs (AMD EPYC).", "r²SCAN+SOC single point with density of states (8 atoms, 192 k-points, 1,536-point k-mesh for the density of states): 67 s on 16 vCPUs (AMD EPYC).", "Together these used 5.9 vCPU-hours."]}}